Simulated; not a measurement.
{"formula": "Na6Hf2O7", "space_group": "P-1", "property": "refractive index and optical absorption", "method": {"name": "r²SCAN by independent particles, moved to HSE06's gap, without excitons, local fields, phonons or spin–orbit coupling", "program": "dft", "known_error": "In our tests on 54 crystals with direct gaps over 1.2 eV, it missed the refractive index measured below the gap by 3% on average, while Abbe numbers were about a quarter too high, and absorption near the edge was often only half the measured."}, "notes": ["The remaining notes are on the crystal's structure and ground state.", "The gap in r²SCAN is typically 20 to 30% too narrow, by our tests."], "structure": {"cell": {"a": 5.571, "b": 5.673, "c": 6.534, "alpha": 87.37, "beta": 73.78, "gamma": 77.11}, "sites": [["Na", "2i", 0.2493, 0.5881, 0.4376], ["Na", "2i", 0.2779, 0.1184, 0.1754], ["Na", "2i", 0.2998, 0.1521, 0.685], ["Hf", "2i", 0.2417, 0.6446, 0.9312], ["O", "1a", 0, 0, 0], ["O", "2i", 0.004, 0.5045, 0.7887], ["O", "2i", 0.4432, 0.7559, 0.6545], ["O", "2i", 0.4813, 0.7022, 0.1111]], "relaxed_in": "r²SCAN", "starting_structure": "a calculated one from the Open Quantum Materials Database"}, "values": {"refractive_index_at_long_wavelengths": 1.75, "electronic_permittivity": 3.07, "refractive_index_at_589_nm": 1.78, "refractive_index_at_589_nm_by_polarisation": {"at 31° from b": 1.75, "at 10° from a": 1.79, "at 38° from c": 1.8}, "birefringence_at_long_wavelengths": 0.043, "birefringence_at_589_nm": 0.047, "abbe_number": 35, "onset_of_direct_absorption_at_1_per_μm_eV": 4.58, "onset_above_band_gap_eV": 0.08, "onset_of_direct_absorption_at_10_per_μm_eV": 5.21, "direct_absorption_at_589_nm_per_μm": 0, "efficiency_of_an_ideal_solar_cell_0.5_μm_thick_by_direct_absorption_percent": 0.0}, "ground_state": {"method": "r²SCAN", "program": "dft", "energy_above_hull_meV_per_atom": 12, "magnetic_order": "none"}, "notes_on_the_results": {"notes": ["Every transition is moved up by 1.05 eV, which makes the least direct gap 4.53 eV, as in HSE06. The band gap in HSE06 is 4.50 eV, and without phonons nothing is absorbed between the two.", "The transition across r²SCAN's least direct gap, at Γ, is weak: its Kane energy 2|p|²/m is 0.55 eV, as a mean over polarisations. The first transition at that point whose mean Kane energy is 1 eV or more lies 0.05 eV higher.", "Some polarisation reaches 1 per μm at 4.55 eV, and at 4.72 eV all of them do, a spread of 0.17 eV. The first polarisation lies at 47° from b and the last at 39° from b, 81° apart.", "Up to 12 eV, the mean ε₂, smoothed by 0.1 eV, has peaks of 1.0 at 5.6 eV, 4.7 at 7.9 eV and 2.7 at 11.0 eV.", "The onsets share the error of HSE06's gap. In our tests on crystals other than halides to which it gave 4 to 6 eV, HSE06 missed 14 measured band gaps by 0.4 eV on average, nearly always too narrow, and 28 edges of absorption by as much, either way."]}, "run_times": {"this_property": ["HSE06 single point with band energies (15 atoms, 36 k-points, bands at 7 k-points): 23 s on 16 vCPUs (AMD EPYC).", "r²SCAN single point with independent-particle optics (15 atoms, 100 k-points, 127 bands, k·p interpolation between the k-points): 73 s on 4 vCPUs (AMD EPYC).", "r²SCAN single point with independent-particle optics (15 atoms, 100 k-points, 1 k-point for the optics, 34 empty bands): 18 s on 4 vCPUs (AMD EPYC).", "Together these used 12 vCPU-minutes."]}}